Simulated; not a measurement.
{"formula": "Eu9MgB20O41S2", "space_group": "P6_3/m", "property": "the thermal expansion, the Grüneisen parameter, and the volume and bulk modulus when warm", "method": {"name": "quasi-harmonic phonons, starting from the crystal as relaxed in r²SCAN", "program": "The DFT code; the learned potential PET-OMat", "settings": {"functional": "PBEsol", "axes": false}, "run_in": "PBEsol", "by_quantity": ["bulk modulus: PBEsol, Reuss's bound at 300 K, on the crystal relaxed again in that", "Grüneisen parameter: PBEsol, quasi-harmonic to first order, at 300 K, on the crystal relaxed again in that", "heat capacity: PBEsol, quasi-harmonic to first order, at constant pressure, with the electrons' part, if any, at 300 K, on the crystal relaxed again in that", "linear thermal expansion: PBEsol, quasi-harmonic to first order, at 300 K, on the crystal relaxed again in that; a mean over directions", "mean linear thermal expansion: PBEsol, quasi-harmonic to first order, on the crystal relaxed again in that; a mean over directions"], "in_general": "Phonons at a few wavevectors are calculated with the crystal pulled and pushed, after relaxing it in the chosen functional. Grüneisen's relation gives the expansion, at the volume of 0 K. Further anharmonicity and magnetic disorder are left out. For 50 simple crystals at 300 K, PBEsol and r²SCAN were typically 5–10% off measurement, and one time in ten a quarter off (Adachi, 2009; Corruccini and Gniewek, 1961; others). The DFT code gives the forces and stresses. Our own scripts take the compliance and the phonons by finite differences, and sum over the modes. Learned potentials, on structures that they relaxed, usually guide the choice of wavevectors and swelling.", "caveats": ["Learned potentials only chose its wavevectors and screened its stability.", "The ground state's runs didn't search the filling of the open d or f shell, so a state of lower energy, perhaps with a gap, may have been missed.", "This first-order formula was chosen here over the full quasi-harmonic one because it matched measured expansions better, and this crystal may have been among those compared."]}, "structure": {"cell": {"a": 8.271, "c": 25.019}, "sites": [["Eu", "6h", 0.0838, 0.3151, 0.25], ["Eu", "12i", 0.1088, 0.769, 0.6016], ["Mg", "2b", 0, 0, 0], ["B", "4f", "1/3", "2/3", 0.5284], ["B", "12i", 0.1365, 0.5018, 0.7], ["B", "12i", 0.1336, 0.7272, 0.0394], ["B", "12i", 0.1451, 0.6281, 0.1346], ["O", "4f", "1/3", "2/3", 0.5857], ["O", "6h", 0.4192, 0.392, 0.25], ["O", "12i", 0.0273, 0.3989, 0.6549], ["O", "12i", 0.0788, 0.8527, 0.053], ["O", "12i", 0.1167, 0.5946, 0.0757], ["O", "12i", 0.1795, 0.697, 0.6968], ["O", "12i", 0.186, 0.4815, 0.1523], ["O", "12i", 0.2013, 0.729, 0.511], ["S", "4e", 0, 0, 0.1811]], "relaxed_in": "r²SCAN", "starting_structure": "a measured one from the Crystallography Open Database"}, "values": {"mean_linear_thermal_expansion_at_300_K_by_PBEsol_in_10⁻⁶/K": 7.7, "mean_linear_thermal_expansion_from_300_to_1000_K_by_PBEsol_in_10⁻⁶/K": 9.3, "mean_Grüneisen_parameter_at_300_K_by_PBEsol": 1.2, "thermal_pressure_coefficient_at_300_K_by_PBEsol_in_MPa/K": 2.96, "Reuss_bulk_modulus_at_300_K_by_PBEsol_in_GPa": "124.8 (and 133.4 at 0 K without vibrations)", "heat_capacity_at_constant_pressure_at_300_K_by_PBEsol_in_J/(K·mol_of_atoms)": 15.3, "volume_at_300_K_with_vibrations_by_PBEsol_in_Å³_per_atom": "10.18 (and 10.05 without them)", "mean_linear_thermal_expansion_at_300_K_in_the_full_quasi-harmonic_approximation_by_PBEsol_in_10⁻⁶/K": 8.1, "share_of_the_positive_part_of_the_expansion_at_300_K_that_modes_with_a_negative_Grüneisen_parameter_cancel_by_PBEsol_in_%": 0}, "notes_on_the_results": {"notes": ["Thermal expansion, quasi-harmonic to first order, in the DFT code with PBEsol, after relaxing the crystal again in that method, to 10.05 Å³ per atom. Its largest moment there is 6.32 μB, where r²SCAN gave 6.36. The phonons are frozen waves at one special wavevector, in a supercell of 292 atoms, with the crystal pulled and pushed by up to 0.8%. The wavevectors were chosen by the learned potential PET-OMat, which gives 6.5 × 10⁻⁶/K for the mean coefficient, on a structure that the potential relaxed and DFT didn't. In our tests on smaller cells such a set typically missed a denser one's mean coefficient by 1%, and one time in ten by 4%.", "At 300 K the mean linear coefficient is 7.7 × 10⁻⁶/K. The mean coefficient is 4.2 at 100 K, 6.5 at 200 K, 8.5 at 400 K, 9.0 at 500 K, 9.6 at 700 K, 10.0 at 1000 K and 10.1 at 1300 K, and averages 9.3 from 300 to 1000 K. The modes and the stiffness are kept as at 0 K, so a real crystal's coefficient usually rises further when hot.", "At 300 K the coefficient is the mean Grüneisen parameter, 1.20, times the heat capacity, 2.48 J/(K cm³), over three times the bulk modulus, 127.7 GPa by Reuss's bound, all at the volume that zero-point motion gives at 0 K. The first two multiply to the thermal pressure coefficient, by which the pressure rises at fixed volume: 2.96 MPa/K. The full quasi-harmonic approximation, which lets the crystal soften as it swells and here, as a simplification, takes each frequency as a straight line in the strain, gives 8.1 × 10⁻⁶/K, which is no surer.", "The lowest third of the modes, at 177 cm⁻¹ on average and with 45% of their kinetic energy on O, have a Grüneisen parameter of 1.78, and add 5.9 × 10⁻⁶/K to the mean coefficient. For the middle third (510 cm⁻¹, 79% on O) those are 0.64 and 1.4, and for the highest (1006 cm⁻¹, 55% on B) 0.62 and 0.5. In our test, a finer set of wavevectors typically moved such a parameter by under 0.1, but by up to 0.4, and a frequency by up to 6%. No mode at these wavevectors has a negative Grüneisen parameter.", "Zero-point motion changes the static crystal's volume by +0.90%, and warming to 300 K by a further +0.44%, which makes 10.18 Å³ per atom. That takes the bulk modulus from the static crystal's 133.4 GPa to 124.8. The heat capacity at 300 K is 15.1 J/(K·mol of atoms) at constant volume, and 15.3 at constant pressure. Of each, 0.5 is the electrons'.", "The calculated modes' frequencies follow, in cm⁻¹ at the volume of 0 K, with each one's Grüneisen parameter under an even pressure in brackets. At A: 4 × 21 (1.25), 2 × 43 (2.09), 4 × 54 (1.75), 4 × 71 (2.37), 4 × 78 (2.60), 2 × 89 (4.08), 2 × 94 (2.80), 4 × 96 (1.29), 2 × 98 (3.18), 4 × 102 (2.03), 2 × 103 (3.27), 4 × 104 (2.31), 2 × 107 (3.15), 4 × 111 (2.09), 4 × 120 (2.24), 2 × 123 (1.81), 2 × 129 (1.48), 2 × 136 (1.66), 4 × 145 (1.67), 2 × 153 (1.80), 4 × 156 (2.49), 2 × 161 (1.82), 4 × 167 (2.03), 2 × 172 (1.51), 4 × 180 (1.29), 2 × 181 (0.97), 2 × 190 (0.72), 4 × 195 (2.01), 2 × 198 (1.29), 4 × 200 (1.81), 2 × 205 (2.08), 2 × 210 (1.10), 4 × 218 (1.62), 4 × 222 (1.02), 2 × 226 (1.39), 4 × 232 (1.13), 4 × 238 (1.17), 2 × 245 (1.93), 2 × 248 (1.95), 4 × 264 (1.47), 2 × 271 (0.95), 4 × 276 (1.77), 2 × 282 (0.97), 4 × 288 (1.56), 4 × 300 (1.10), 2 × 309 (1.42), 4 × 312 (1.22), 4 × 317 (1.33), 2 × 322 (1.47), 4 × 324 (1.01), 4 × 330 (0.88), 2 × 338 (1.04), 4 × 342 (1.32), 2 × 349 (1.52), 4 × 355 (0.73), 2 × 371 (0.69), 4 × 372 (0.63), 4 × 387 (0.62), 4 × 398 (0.66), 2 × 404 (1.13), 2 × 414 (0.93), 4 × 419 (0.64), 4 × 424 (0.57), 4 × 440 (0.60), 2 × 455 (1.02), 4 × 458 (0.76), 4 × 465 (0.79), 2 × 481 (0.71), 2 × 492 (0.75), 4 × 493 (0.60), 4 × 494 (0.68), 2 × 507 (0.86), 4 × 528 (0.66), 2 × 543 (0.10), 4 × 550 (0.30), 2 × 552 (0.60), 2 × 561 (0.50), 4 × 573 (0.22), 2 × 584 (0.40), 2 × 587 (0.75), 4 × 604 (0.31), 2 × 618 (0.33), 4 × 620 (0.21), 4 × 625 (0.32), 4 × 633 (0.21), 2 × 636 (0.34), 2 × 638 (0.48), 2 × 651 (0.40), 4 × 652 (0.09), 2 × 657 (0.52), 4 × 670 (0.10), 2 × 670 (0.28), 2 × 671 (0.22), 4 × 675 (0.32), 2 × 684 (0.49), 2 × 690 (0.53), 2 × 719 (0.41), 2 × 723 (0.43), 2 × 744 (0.44), 2 × 752 (0.42), 4 × 755 (0.51), 2 × 766 (0.35), 4 × 767 (0.56), 2 × 770 (0.32), 4 × 816 (0.60), 4 × 820 (0.69), 4 × 843 (0.70), 2 × 855 (0.92), 2 × 855 (0.93), 4 × 872 (0.53), 4 × 880 (0.60), 4 × 888 (0.52), 2 × 904 (0.72), 4 × 906 (0.70), 2 × 920 (0.50), 2 × 928 (1.10), 2 × 931 (0.63), 2 × 941 (0.95), 4 × 963 (0.73), 4 × 976 (0.61), 2 × 981 (0.58), 4 × 990 (0.61), 2 × 1001 (0.56), 2 × 1003 (0.61), 4 × 1007 (0.75), 4 × 1025 (0.47), 4 × 1029 (0.46), 4 × 1044 (0.71), 2 × 1063 (0.51), 2 × 1081 (0.59), 4 × 1087 (0.71), 2 × 1093 (0.65), 4 × 1100 (0.73), 2 × 1132 (0.76), 4 × 1132 (0.95), 4 × 1154 (0.90), 2 × 1182 (0.94), 2 × 1202 (0.89), 4 × 1266 (0.53), 4 × 1269 (0.50), 4 × 1277 (0.48), 4 × 1287 (0.45), 2 × 1312 (0.46), 2 × 1318 (0.48), 2 × 1343 (0.48), 2 × 1353 (0.53).", "In DFT the crystal is stable at the wavevectors that were calculated, near the volume that zero-point motion gives it, and hasn't been tested elsewhere. The electrons are smeared by 0.25 eV, which can hide an instability that comes from states near the Fermi level. The crystal is stable throughout the zone in the learned potential PET-OMat, on a structure that the potential relaxed and DFT didn't. Left out are defects, melting and other changes of phase, and any anharmonicity beyond the modes' shift with strain. The spins keep their order at 0 K, so what its loss does to the volume, which makes Invar and other magnets shrink, is left out too. Eu keeps one valence at every temperature here, though in some real metals that changes, and the volume with it."], "on_the_method": {"caveats": ["The wavevectors were chosen by the learned potential PET-OMat, which gives 6.5 × 10⁻⁶/K for the mean coefficient, on a structure that the potential relaxed and DFT didn't. In our tests on smaller cells such a set typically missed a denser one's mean coefficient by 1%, and one time in ten by 4%.", "For the middle third (510 cm⁻¹, 79% on O) those are 0.64 and 1.4, and for the highest (1006 cm⁻¹, 55% on B) 0.62 and 0.5. In our test, a finer set of wavevectors typically moved such a parameter by under 0.1, but by up to 0.4, and a frequency by up to 6%."]}}, "run_times": {"this_calculation": ["PBEsol single point, 158 runs (spin-polarised): from 56 s (146 atoms, 9 k-points) to 37 min (292 atoms, 16 k-points) on 16 vCPUs, summing to 23 h.", "PBEsol relaxation (146 atoms, 50 k-points, spin-polarised, 6 steps): 3.6 min on 16 vCPUs (AMD EPYC).", "The learned potential PET-OMat, relaxation, and quasi-harmonic phonons in supercells (146-atom unit cell): 48 min on 16 vCPUs (Intel Xeon).", "Together these used 379 vCPU-hours."]}}